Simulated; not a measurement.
{"formula": "TiV5Mo4", "space_group": "P4/mmm", "property": "optical response and colour of a metal", "method": {"name": "r²SCAN", "program": "dft", "known_error": "In our tests on 21 metals, its reflectance near 633 nm missed the measured one by 4 percentage points in the median, but by 19 to 28 in copper, TiN and AuAl₂, and in an earlier test by 38 in VN."}, "notes": ["The spectrum is that of independent particles, without local fields or spin–orbit coupling. The free electrons' damping isn't calculated, but taken as 0.1 eV. The transitions between bands are smeared by 0.1 eV, and their lifetimes, which would smooth peaks and dips, are left out.", "A reflectance is a flat surface's at normal incidence, and the colour is that of its mirror reflection in daylight. They and ε are means over polarisations. The film is free-standing and has that mean ε, and the sunlight is AM1.5G. The sphere is far smaller than the wavelength, and a value for a range is a mean over photon energy. The dip is the lowest clear local minimum from 390 to 750 nm, and its place is only rough.", "These are the figures of the magnetic order that is given, and can change much with that order. The plasma energy and colour can be far off if the moments are false.", "The lowest plasmon is taken as the first energy at which ε₁ rises through zero with an ε₂ under 2, or under 5 if that zero is sharp. The strongest peak of energy loss can lie far higher. Over 8 eV ε₁ often grazes zero, so the plasmon can be many eV wide, and another zero could have counted. Its energy hasn't been tested against measurement.", "The remaining notes are on the crystal's structure and ground state.", "r²SCAN can give a metal moments that are too large, or that the real one lacks, and can choose the wrong order."], "caution": "The crystal's structure or ground state is in some doubt; see the notes after the results.", "values": {"unscreened_plasma_energy_of_free_electrons_eV": 5.53, "least_unscreened_plasma_energy_over_polarisations_eV": 3.86, "polarisation_of_plasmon_and_onset": "across c", "lowest_plasmon_eV": 10.9, "interband_onset_eV": null, "reflectance_percent": {"450 nm": 54, "550 nm": 59, "633 nm": 58, "650 nm": 59}, "permittivity_at_633_nm": {"ε1": -0.3, "ε2": 27}, "dip_in_reflectance": {"wavelength_nm": 420, "reflectance_percent": 53}, "interband_ε2": {"0.5 eV": 127, "0.75 eV": 74, "1 eV": 51, "1.25 eV": 32, "1.5 eV": 27, "2 eV": 26, "3 eV": 22, "5 eV": 13}, "plasmonic_quality_−ε1/ε2_at_633_nm": 0.01, "colour_CIELAB": {"L*": 81, "a*": -2, "b*": 4, "C*": 4}, "sunlight_absorbed_by_an_opaque_piece_percent": 34, "daylight_through_a_10_nm_film_percent": 16, "width_of_hyperbolic_range_eV": 0.0, "absorption_of_a_small_sphere_in_water_um2_per_um3": {"400 to 700 nm": 11, "700 to 1350 nm": 4.0}, "mean_interband_ε2_from_800_to_2500_nm": 56}, "structure": {"cell": {"a": 3.068, "c": 15.436}, "sites": [["Ti", "1a", 0, 0, 0], ["V", "1d", 0.5, 0.5, 0.5], ["V", "2h", 0.5, 0.5, 0.1088], ["V", "2h", 0.5, 0.5, 0.303], ["Mo", "2g", 0, 0, 0.2023], ["Mo", "2g", 0, 0, 0.4013]], "relaxed_in": "r²SCAN", "starting_structure": "a calculated one from the Alexandria database"}, "ground_state": {"method": "r²SCAN", "program": "dft", "energy_above_hull_meV_per_atom": 33, "magnetic_order": "ferromagnetic", "kind_of_order_is_decided_in_this_method": false}, "notes_on_the_results": {"notes": ["The free electrons' plasma energy is 5.53 eV (6.2 across c and 3.9 along c). The plasmon is given for light polarised across c, where the crystal conducts best. That polarisation's ε₁ first rises through zero at 1.92 eV, but with an ε₂ of 27 that is too damped to count as a plasmon. The lowest zero that is sharp, or has little loss, is the plasmon at 10.90 eV.", "Up to 8 eV, the mean ε₂ of the transitions between bands has local peaks of 25 at 4.0 eV and 4.3 at 7.4 eV. For light polarised across c, the ε₂ of the transitions between bands is already over 1 at 0.3 eV, the lowest energy that is looked at, so no onset is given. A clear window, in which it stays under 1 just above the plasmon, is looked for only where the plasmon lies under 5 eV.", "At 633 nm, by axis, ε is 0.36 + 27i across c and −1.6 + 26i along c.", "The absorption of a small sphere of it in water has no strong, clear peak between 0.5 and 5 eV, but rises to 27 μm² per μm³ by 5 eV. The sphere's plasmon needs ε₁ near −3.5 and a small ε₂.", "From 3.34 eV to 3.77 eV, ε₁ is negative for one polarisation and positive for another, and that is the widest of several such stretches. But to count as hyperbolic it has to be larger in size than ε₂ in both, and no such range is 0.05 eV wide. Within that stretch it comes nearest at 3.40 eV, where ε is −0.96 + 24i across c and 0.98 + 24i along c.", "The remaining notes are on the crystal's structure and ground state.", "The magnetic order is undecided, since the lowest states are too close to rank with confidence."]}, "run_times": {"this_property": ["r²SCAN single point with independent-particle optics (10 atoms, 576 k-points, 288-point k-mesh for the optics, 165 bands, k·p interpolation between the k-points, spin-polarised): 3.9 min on 4 vCPUs (AMD EPYC)."]}}